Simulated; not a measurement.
{"formula": "C10H9AgF3N3O3S", "space_group": "P-1", "property": "refractive index and optical absorption", "method": {"name": "r²SCAN+rVV10 by independent particles, moved to HSE06's gap, without excitons, local fields, phonons or spin–orbit coupling", "program": "dft", "known_error": "In our tests on 54 crystals with direct gaps over 1.2 eV, it missed the refractive index measured below the gap by 3% on average, while Abbe numbers were about a quarter too high, and absorption near the edge was often only half the measured."}, "notes": ["Local fields would lower the index and the absorption most for light polarised perpendicular to its chains.", "Coordinates of k are in the reciprocal axes of the conventional cell.", "The remaining notes are on the crystal's structure and ground state.", "r²SCAN+rVV10 puts Cu's and Ag's filled d levels too high, so such a compound's gap is typically 0.6 to 1.1 eV too narrow, and can close."], "values": {"refractive_index_at_long_wavelengths": 1.66, "electronic_permittivity": 2.74, "refractive_index_at_589_nm": 1.68, "refractive_index_at_589_nm_by_polarisation": {"at 46° from a": 1.53, "at 39° from b": 1.74, "at 45° from a": 1.76}, "birefringence_at_long_wavelengths": 0.213, "birefringence_at_589_nm": 0.231, "abbe_number": 39, "onset_of_direct_absorption_at_1_per_μm_eV": 5.2, "onset_above_band_gap_eV": 0.42, "onset_of_direct_absorption_at_10_per_μm_eV": 5.62, "direct_absorption_at_589_nm_per_μm": 0, "efficiency_of_an_ideal_solar_cell_0.5_μm_thick_by_direct_absorption_percent": 0.0}, "structure": {"cell": {"a": 7.599, "b": 7.922, "c": 11.637, "alpha": 89.06, "beta": 97.56, "gamma": 110.47}, "sites": [["Ag", "2i", 0.1601, 0.413, 0.2271], ["C", "2i", 0.1067, 0.8019, 0.163], ["C", "2i", 0.154, -0.0064, 0.1806], ["C", "2i", 0.1576, 0.642, 0.5998], ["C", "2i", 0.1948, 0.7529, 0.0655], ["C", "2i", 0.2033, 0.1643, 0.5975], ["C", "2i", 0.249, 0.8655, 0.974], ["C", "2i", 0.2887, 0.5378, 0.9875], ["C", "2i", 0.3262, 0.706, 0.5446], ["C", "2i", 0.3265, 0.8095, 0.8868], ["C", "2i", 0.3463, 0.6418, 0.8933], ["O", "2i", 0.3202, 0.2219, 0.8189], ["O", "2i", 0.4844, 0.8651, 0.3036], ["O", "2i", 0.505, 0.563, 0.3162], ["N", "2i", 0.0227, 0.5935, 0.6444], ["N", "2i", 0.1903, 0.1464, 0.1941], ["N", "2i", 0.2148, 0.5912, 0.0724], ["H", "2i", 0.0484, 0.2593, 0.8517], ["H", "2i", 0.1546, 0.749, 0.2438], ["H", "2i", 0.234, 0.9965, 0.9706], ["H", "2i", 0.313, 0.8009, 0.478], ["H", "2i", 0.3037, 0.4068, 0.9967], ["H", "2i", 0.3721, 0.8977, 0.8159], ["H", "2i", 0.4056, 0.5913, 0.8276], ["H", "2i", 0.4477, 0.7738, 0.6094], ["H", "2i", 0.35, 0.5935, 0.5046], ["S", "2i", 0.4065, 0.2488, 0.7128], ["F", "2i", 0.0745, 0.2419, 0.6068], ["F", "2i", 0.1185, 0.9862, 0.6052], ["F", "2i", 0.2595, 0.1977, 0.4927]], "relaxed_in": "r²SCAN+rVV10", "starting_structure": "a measured one from the Crystallography Open Database"}, "ground_state": {"method": "r²SCAN+rVV10", "program": "dft", "energy_above_hull_meV_per_atom": 324, "magnetic_order": "none"}, "notes_on_the_results": {"notes": ["Every transition is moved up by 1.25 eV, which makes the least direct gap 4.79 eV, as in HSE06. That is also its band gap, to within 0.02 eV.", "The transition across r²SCAN+rVV10's least direct gap, at the zone-boundary point k = (−0.5, 0.5, 0.5), is forbidden or nearly so: its Kane energy 2|p|²/m is under 0.01 eV. The first transition at that point whose mean Kane energy is 1 eV or more lies 0.88 eV higher.", "Direct absorption that is under 1 per μm, but can still matter in a thick piece, begins at the least direct gap of 4.79 eV.", "Some polarisation reaches 1 per μm at 4.85 eV, and at 5.67 eV all of them do, a spread of 0.82 eV. The first polarisation lies at 34° from a and the last at 38° from a, 19° apart. In between, the strongest absorption falls back to 0.42 per μm, at 5.10 eV.", "Up to 12 eV, the mean ε₂, smoothed by 0.1 eV, has peaks of 3.2 at 6.8 eV, 1.6 at 7.6 eV and 3.1 at 9.7 eV.", "The onsets share the error of HSE06's gap. In our tests on crystals other than halides to which it gave 4 to 6 eV, HSE06 missed 14 measured band gaps by 0.4 eV on average, nearly always too narrow, and 28 edges of absorption by as much, either way.", "The remaining notes are on the crystal's structure and ground state.", "Its volume ends 7% smaller than in the measured structure from which it began. The calculation leaves out thermal and zero-point expansion."]}, "run_times": {"this_property": ["HSE06 single point with band energies (60 atoms, 12 k-points, bands at 6 k-points): 34 s on 32 vCPUs (AMD EPYC).", "r²SCAN+rVV10 single point with independent-particle optics (60 atoms, 32 k-points, 280 bands, k·p interpolation between the k-points): 60 s on 16 vCPUs (AMD EPYC).", "r²SCAN+rVV10 single point with independent-particle optics (60 atoms, 32 k-points, 1 k-point for the optics, 93 empty bands): 43 s on 16 vCPUs (AMD EPYC).", "Together these used 46 vCPU-minutes."]}}